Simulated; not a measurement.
{"formula": "ZnBeTe2", "space_group": "Pmc2_1", "property": "electric field gradients and quadrupole couplings", "method": {"name": "r²SCAN+rVV10", "program": "dft", "known_error": "In our tests on 74 crystals, 83 quadrupole couplings of various elements lay typically 10% from the measured ones, and within 25% four times in five, though small ones can be far off."}, "notes": ["The gradients are for atoms at rest. Vzz is the tensor's principal value of largest size. A coupling is the size of eQVzz/h, for the isotope's tabulated quadrupole moment Q (Stone, IAEA, INDC(NDS)-0833, 2021). A site's number counts its element's sites in the structure's order.", "Spin–orbit coupling is left out, which can move the gradients at and beside Te. In our tests it moved some heavy elements' by next to nothing, and Bi's in Bi₂Se₃ by over half.", "The remaining notes are on the crystal's structure and ground state.", "The gap in r²SCAN+rVV10 is typically 20 to 30% too narrow, by our tests.", "With spin–orbit coupling a gap in r²SCAN+rVV10 is usually too narrow, so it needn't be nearer the real one than the gap without."], "values": {"sites": {"Zn": {"Vzz_1e21_V_per_m2": -0.74, "asymmetry": 0.01, "Vzz_axis": "at 52° to its shortest bond (to Te)", "isotope": "67Zn", "quadrupole_coupling_size_MHz": 2.18, "highest_NQR_line_MHz": 0.654}, "Be": {"Vzz_1e21_V_per_m2": 0.041, "asymmetry": 0.76, "isotope": "9Be", "quadrupole_coupling_size_MHz": 0.052, "highest_NQR_line_MHz": 0.028}, "Te1": {"Vzz_1e21_V_per_m2": 1.91, "asymmetry": 0.08}, "Te2": {"Vzz_1e21_V_per_m2": 3.19, "asymmetry": 0.62}}}, "structure": {"cell": {"a": 4.118, "b": 7.172, "c": 6.815}, "sites": [["Zn", "2a", 0, 0.1702, 0], ["Be", "2b", 0.5, 0.3381, 0.4963], ["Te", "2a", 0, 0.1796, 0.385], ["Te", "2b", 0.5, 0.3486, 0.8568]], "relaxed_in": "r²SCAN+rVV10", "starting_structure": "a calculated one from the Alexandria database"}, "ground_state": {"method": "r²SCAN+rVV10", "program": "dft", "energy_above_hull_meV_per_atom": 18, "magnetic_order": "none"}, "notes_on_the_results": {"notes": ["Among the atoms of Zn, Vzz lies along 2 different directions."]}, "run_times": {"this_property": ["r²SCAN+rVV10 single point with electric field gradients (8 atoms, 180 k-points): 20 s on 4 vCPUs (AMD EPYC)."]}}